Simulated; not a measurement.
{"material": "amorphous In₆₄Zn₃₁W₅ oxide", "family": "amorphous oxide semiconductors", "design": {"base": "In", "second": "W", "second_percent": 5, "third": "Zn", "third_percent": 31, "fourth": null, "fourth_percent": 0}, "nominal_atomic_percent": {"In": 26.45, "O": 58.68, "W": 2.07, "Zn": 12.81}, "method": "One cell of this glass, which learned potentials quenched from the melt and DFT then relaxed. One cell's values scatter about the glass's. Springs kept the hot anions from pairing. So fast a quench leaves more disorder than a real glass has, and the composition may really crystallise or unmix. VASP then calculated the cells in r²SCAN+rVV10 at one k-point, without spin. A cell counts as relaxed if no force is over 0.15 eV/Å. A learned potential proposes how the ions follow a strain or a field, and directions in which it slides are pinned. That can leave one cell's modulus a fifth too high. The moduli are Voigt's averages, an upper bound. Neighbours are counted within 1.32 times the cation's usual distance to its three nearest anions, and their means are over the cations. The mean bond length averages each kind of bond's median. The formation energy is from the elements' crystals and molecules, whose runs had their own cutoff and k-meshes, with no correction. The electrons' responses are plain r²SCAN's. The spectrum is of independent electrons on a finer mesh, with the empty bands raised by HSE06's shift. Tauc's line is fitted where α is 30,000 to 200,000 per cm, and no gap is given where it ends well below the cells' lowest transitions. The index is at 633 nm, from ε∞ in a finite field, with that spectrum's dispersion.", "check_against_measurements": {"summary": "Against measurements on dense films and bulk glasses of oxides and oxynitrides, this method's mean error, and its root-mean-square error in a change, were: density 1% low and 5% (45 cases); Young's modulus 18% low and 21% (29 cases); index 1% high and 3% (34 cases); dielectric constant κ 3% low and 37% (76 cases); Tauc gap 13% low and 23% (31 cases, and 1 with no value). Over amorphous materials of all sorts, they were 1% high and 2% for 50 bond lengths, and 1% high and 13% for 53 coordination numbers. No formation energy or thermal conductivity was compared.", "properties": {"density": {"bar": "met", "least_change_taken_as_resolved": "12%"}, "Young's modulus": {"bar": "missed, with an error in a change of 21% (23% among films), against a bar of 11% and 64% for predicting no change", "least_change_taken_as_resolved": "26%"}, "refractive index": {"bar": "missed, with an error in a change of 4.1% among films, against a bar of 3.5% and 19% for predicting no change", "least_change_taken_as_resolved": "7%"}, "dielectric constant κ": {"bar": "missed, with an error in a change of 37% (45% among films), against a bar of 15% and 90% for predicting no change", "least_change_taken_as_resolved": "57%"}, "mean bond length": {"bar": "missed, with an error in a change of 2.7% among films, against a bar of 2% and 22% for predicting no change", "least_change_taken_as_resolved": "4%"}, "mean coordination number": {"bar": "missed, with an error in a change of 13% (15% among films), against a bar of 10% and 69% for predicting no change", "least_change_taken_as_resolved": "17%"}}}, "atoms_in_the_cell": {"In": 26, "O": 58, "W": 2, "Zn": 13}, "density_g_per_cm3": 6.732, "youngs_modulus_gpa": 107.135, "mean_coordination": 5.146, "mean_bond_length_angstrom": 2.092, "formation_energy_ev_per_atom": -1.768, "bulk_modulus_gpa": 109.388, "shear_modulus_gpa": 40.072, "failures": [], "structure_from_the_learned_potential": {"cubic_cell_side_angstrom": 10.845, "positions_angstrom": {"In": [[3.588, 5.256, 1.514], [8.949, 9.39, 8.842], [6.948, 7.053, 7.471], [9.517, 4.998, 10.658], [1.082, 7.628, 5.295], [8.594, 9.061, 5.469], [6.028, 6.623, 3.83], [6.498, 3.81, 6.306], [4.371, 1.93, 10.405], [3.225, 2.052, 7.403], [0.521, 8.085, 0.717], [2.063, 9.785, 8.305], [0.704, 5.332, 2.43], [3.47, 4.81, 4.893], [5.12, 9.772, 8.95], [8.803, 7.295, 2.555], [6.288, 0.989, 3.546], [10.741, 0.27, 6.521], [8.901, 2.632, 4.354], [3.157, 0.123, 4.676], [7.619, 1.734, 10.24], [6.806, 0.98, 7.214], [9.748, 3.416, 7.556], [0.224, 10.452, 3.047], [6.247, 7.23, 0.108], [10.527, 2.4, 1.631]], "O": [[1.345, 5.919, 9.065], [2.42, 4.28, 3.165], [6.931, 8.347, 9.172], [2.478, 3.266, 5.896], [8.761, 3.126, 0.578], [1.901, 9.032, 10.32], [2.735, 8.912, 5.074], [8.079, 7.17, 4.55], [10.113, 6.458, 1.175], [0.653, 0.788, 0.761], [7.3, 10.055, 4.255], [5.568, 4.848, 2.103], [8.873, 7.788, 7.198], [10.723, 6.69, 3.859], [6.021, 0.729, 9.4], [1.631, 1.147, 3.573], [6.141, 3.036, 0.226], [0.454, 4.097, 0.63], [5.249, 2.453, 7.204], [4.633, 9.792, 3.467], [0.316, 2.69, 8.957], [3.673, 8.358, 8.288], [7.192, 1.9, 5.314], [0.876, 8.162, 7.378], [5.527, 4.859, 4.85], [2.01, 6.585, 1.147], [5.68, 7.598, 5.84], [6.793, 7.677, 2.072], [1.722, 9.237, 2.231], [9.531, 5.284, 8.638], [0.07, 10.481, 8.484], [9.491, 1.006, 2.887], [4.48, 6.072, 10.477], [3.844, 0.651, 1.159], [8.923, 0.074, 10.365], [10.616, 9.583, 5.003], [6.739, 0.328, 1.566], [8.56, 4.243, 5.858], [5.447, 10.272, 6.856], [7.302, 2.767, 2.821], [4.81, 8.833, 0.068], [3.332, 0.519, 9.024], [8.053, 2.414, 8.261], [10.792, 5.878, 6.527], [4.027, 6.663, 3.194], [10.404, 2.179, 5.87], [3.182, 3.276, 0.803], [10.583, 3.589, 3.423], [10.154, 7.776, 9.594], [2.081, 0.378, 6.558], [4.371, 1.709, 3.975], [2.632, 6.349, 5.921], [9.758, 9.105, 1.893], [6.128, 5.253, 7.862], [8.212, 5.138, 2.63], [3.401, 3.426, 9.041], [7.459, 5.456, 0.127], [8.597, 10.543, 7.051]], "W": [[7.093, 4.11, 1.581], [0.035, 6.683, 8.189]], "Zn": [[10.735, 1.007, 9.834], [5.686, 9.426, 5.126], [1.142, 2.791, 4.64], [1.72, 3.69, 10.029], [2.293, 10.53, 0.703], [9.395, 5.802, 5.124], [3.204, 2.175, 2.438], [3.213, 8.356, 3.141], [3.254, 7.595, 10.24], [4.723, 4.793, 9.021], [8.487, 10.515, 1.535], [5.176, 10.033, 1.54], [3.81, 7.728, 6.453]]}}, "structure_relaxed_by_dft": {"cubic_cell_side_angstrom": 10.817, "positions_angstrom": {"In": [[3.593, 5.237, 1.511], [8.926, 9.383, 8.832], [6.994, 6.988, 7.469], [9.506, 4.981, 10.61], [1.1, 7.61, 5.28], [8.575, 9.025, 5.451], [6.012, 6.604, 3.829], [6.474, 3.785, 6.289], [4.345, 1.921, 10.399], [3.184, 2.052, 7.413], [0.514, 8.067, 0.702], [2.049, 9.749, 8.278], [0.704, 5.319, 2.409], [3.451, 4.784, 4.899], [5.103, 9.73, 8.929], [8.786, 7.282, 2.539], [6.259, 0.98, 3.529], [10.695, 0.278, 6.5], [8.867, 2.625, 4.33], [3.154, 0.137, 4.685], [7.588, 1.738, 10.207], [6.767, 0.971, 7.194], [9.713, 3.431, 7.512], [0.229, 10.421, 3.038], [6.237, 7.211, 0.107], [10.508, 2.394, 1.624]], "O": [[1.267, 5.857, 9.074], [2.407, 4.269, 3.168], [6.927, 8.323, 9.141], [2.446, 3.26, 5.905], [8.737, 3.116, 0.573], [1.884, 9.011, 10.283], [2.748, 8.898, 5.076], [8.066, 7.143, 4.533], [10.086, 6.44, 1.162], [0.66, 0.787, 0.755], [7.285, 10.03, 4.24], [5.573, 4.87, 2.101], [8.903, 7.755, 7.193], [10.715, 6.687, 3.834], [6.0, 0.72, 9.373], [1.626, 1.148, 3.568], [6.11, 3.069, 0.19], [0.455, 4.084, 0.62], [5.208, 2.446, 7.192], [4.627, 9.78, 3.46], [0.316, 2.709, 8.9], [3.659, 8.32, 8.284], [7.161, 1.89, 5.296], [0.873, 8.121, 7.358], [5.507, 4.844, 4.839], [2.016, 6.561, 1.103], [5.712, 7.568, 5.852], [6.774, 7.653, 2.071], [1.718, 9.204, 2.222], [9.427, 5.292, 8.59], [0.059, 10.456, 8.456], [9.464, 1.006, 2.882], [4.493, 6.038, 10.457], [3.841, 0.649, 1.182], [8.908, 0.093, 10.342], [10.594, 9.553, 4.99], [6.72, 0.344, 1.539], [8.524, 4.235, 5.825], [5.378, 10.257, 6.832], [7.268, 2.751, 2.8], [4.794, 8.796, 0.067], [3.306, 0.512, 9.028], [8.03, 2.409, 8.227], [10.767, 5.829, 6.5], [4.016, 6.654, 3.181], [10.359, 2.177, 5.845], [3.176, 3.273, 0.816], [10.544, 3.597, 3.406], [10.128, 7.77, 9.579], [2.065, 0.376, 6.551], [4.354, 1.724, 3.981], [2.635, 6.33, 5.926], [9.733, 9.086, 1.883], [6.165, 5.203, 7.861], [8.228, 5.111, 2.623], [3.393, 3.426, 9.029], [7.458, 5.458, 0.125], [8.55, 10.503, 7.024]], "W": [[7.09, 4.109, 1.568], [10.808, 6.663, 8.158]], "Zn": [[10.719, 1.029, 9.795], [5.665, 9.394, 5.116], [1.126, 2.797, 4.625], [1.711, 3.747, 9.97], [2.303, 10.499, 0.686], [9.389, 5.77, 5.079], [3.172, 2.18, 2.448], [3.211, 8.348, 3.133], [3.227, 7.545, 10.223], [4.796, 4.717, 9.053], [8.471, 10.508, 1.527], [5.172, 9.995, 1.531], [3.834, 7.697, 6.454]]}}, "run_times": ["melt and quench on the learned potential PET-MAD-S 1.6 (with VASP's single points, to correct its pressure), 6 runs (97 to 99 atoms): 2,293 to 4,562 s each on 16 vCPUs (AMD EPYC, Intel Xeon).", "r²SCAN+rVV10 relaxation in VASP, 6 runs (97 to 99 atoms): 2,175 to 5,337 s each on 16 vCPUs (AMD EPYC).", "r²SCAN response to a field in VASP, 4 runs (97 to 99 atoms): 2,190 to 4,251 s each on 16 vCPUs (AMD EPYC, Intel Xeon).", "r²SCAN+rVV10 force constants in VASP, 4 runs (97 to 99 atoms): 1,797 to 3,072 s each on 16 vCPUs (AMD EPYC).", "r²SCAN+rVV10 elastic constants in VASP, 6 runs (97 to 99 atoms): 3,204 to 3,669 s each on 16 vCPUs (AMD EPYC).", "HSE06 levels in VASP, 4 runs (97 to 99 atoms): 338 to 505 s each on 16 vCPUs (AMD EPYC).", "r²SCAN optical spectrum in VASP, 4 runs (97 to 99 atoms): 1,757 to 2,694 s each on 16 vCPUs (AMD EPYC, Intel Xeon)."]}